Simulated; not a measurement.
{"formula": "LiMn3Br8", "space_group": "R-3m", "property": "magnetic ground state among collinear orders", "method": {"name": "r²SCAN+U+rVV10 (U = 1.7 eV on Mn)", "program": "dft", "known_error": "On oxides and halides with a U in our tests, it told rightly whether a magnet has a net moment or is an antiferromagnet in 158 of 184, missed measured ordered moments by 0.3 μB on average, and gave an order to 10 of 11 that really have none. Its competing phases and elements may have used any of our builds. Put on one zero, their energies agreed within 0.13 meV per atom in nine of ten, but about one magnetic run in fifty ended in another state."}, "notes": ["The moments are spins alone, and a site's is that within a sphere whose radius is about 0.4 of its atom's shortest bond.", "A label such as Br1 counts that element's sites, in the structure's order.", "The polarisation is averaged over about 0.1 eV."], "caution": "Some of these results are doubtful; see the notes after them.", "structure": {"cell": {"a": 7.61, "c": 18.52}, "sites": [["Li", "3a", 0, 0, 0], ["Mn", "9e", 0.5, 0, 0], ["Br", "6c", 0, 0, 0.2482], ["Br", "18h", 0.1634, 0.8366, 0.5868]], "relaxed_in": "r²SCAN+U+rVV10 (U = 1.7 eV on Mn)", "starting_structure": "a calculated one from the Alexandria database"}, "values": {"magnetic_order": "ferromagnetic", "kind_of_order_is_decided_in_this_method": true, "net_moment_μB_per_formula_unit": 14.0, "magnetisation_T": 0.53, "site_moments_μB": {"Mn": 4.42, "Br1": 0.05}, "spin_polarisation_at_fermi_level_percent": 100, "whole_band_gap_of_the_insulating_spin_eV": 3.91, "list_of_orders": [{"order": "parallel spins", "energy_meV_per_magnetic_atom": 0}, {"order": "spins opposed in none of the Mn–Mn pairs at 3.81 Å and all at 6.55 Å", "energy_meV_per_magnetic_atom": 11.4}, {"order": "spins opposed in 2/3 of the Mn–Mn pairs at 3.81 Å and 2/3 at 6.55 Å", "energy_meV_per_magnetic_atom": 16.0}, {"order": "spins opposed in 2/3 of the Mn–Mn pairs at 3.81 Å and 1/3 at 6.55 Å", "energy_meV_per_magnetic_atom": 21}]}, "ground_state": {"method": "r²SCAN+U+rVV10", "program": "dft", "energy_above_hull_meV_per_atom": 23}, "notes_on_the_results": {"notes": ["By their coarse meshes of k-points, the list's energies can be several meV off.", "In a separate calculation of its elastic constants at 0 K, a strain lowered the structure's energy, so it came out mechanically unstable. These values are for it undistorted.", "This is the lowest state found from 13 collinear starts. The list's distances and energies, per Mn, are from rougher runs with fewer k-points, on the structure relaxed from parallel spins. With the two compared states relaxed and with the full k-points, the best other state lies 10.2 meV per Mn higher. The list leaves out further states, from +24 up.", "The electrons with a U may settle in several states, and this is the lowest that a search found in this cell.", "The ground state's Fermi level lies about 0.2 eV below a gap of about 3.1 eV, with 1 hole between them for every 12 atoms. It is a half-metal, with its gap in the minority spin.", "The crystal comes out as a metal with its U, which suits insulators: a U favours moments, and an order of charges or orbitals that would open a gap can be missed."]}}